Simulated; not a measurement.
{"reaction": "AlH2(SiH3) → AlH2 + SiH3", "what": "Loss of SiH3 from dihydrido(silyl)aluminium as a radical, in the gas", "ligands": {"SiH3": "silyl"}, "about": "Each species is calculated as one uncharged molecule in vacuum, in its lowest form found, whatever its form in a real solid, liquid or vapour. Molecules are chosen to fill series, and some have never been made.", "series": ["Loss of SiH3 from MH2(SiH3) as a radical, in the gas", "Loss of X from AlH2X as a radical, in the gas", "Loss of SiH3 from Al(SiH3)Z2 as a radical, in the gas"], "method": {"program": "The DFT code, in Gaussian basis sets, with all electrons and scalar relativity (X2C).", "structures": "Shapes, conformers and spins were searched with the learned potential OrbMol-v2. The lowest few of each spin were then relaxed in PBE0-D3(BJ), which also gave the harmonic vibrations. That used x2c-TZVPPall on C and H, and the energies' basis on other atoms.", "energies": "Single points on those structures, each with a search for lower electronic states, in x2c-TZVPPall (quadruple zeta from K on) with added diffuse functions, and with no counterpoise correction. Open shells are unrestricted, and so is a singlet where that lowers it. Each species has the spin that is lowest in ωB97M-V, which is the main method. ωB97M(2) is a double hybrid.", "CCSD(T)": "On restricted Hartree–Fock orbitals, in x2c-TZVPPall, plus MP2's change on going to x2c-QZVPPall with added diffuse functions. Hf to Hg instead have cc-pwCVTZ-PP and cc-pwCVQZ-PP, with core potentials. The valence is correlated, with any shells just under it, and the rest is frozen. It isn't extrapolated to a complete basis.", "thermal_terms": "An ideal gas at 1 bar, of rigid rotors with PBE0-D3(BJ)'s unscaled harmonic vibrations. The entropy of modes under about 100 cm⁻¹ is damped by Grimme's formula. Only one conformer counts, so entropies and free energies of floppy molecules are rough. All the methods share these terms, and the spin–orbit shift.", "charges_and_bond_orders": "Intrinsic charges and spin populations come from the DFT code's own form of intrinsic atomic orbitals, and bond orders are Wiberg–Mayer indices in similar orbitals.", "spin_orbit_coupling": "Only degenerate radicals' first-order lowering is counted, from their PBE0 orbitals, or for a free atom from the DFT code's built-in PBE atom."}, "check_against_measurements": "This reaction counts as unchecked, as the check had too few cases like it. On 36 measured main-group bond enthalpies (nearly all to H, halogens or alkyls, and none of them to Ga or In), ωB97M-V is off by a mean of 10 kJ/mol (3.1%), and passes the marks that were set beforehand.", "check_of_the_search": "Of 139 random reactions that were searched again, with 2.5 times the effort and other random starts, 0 of 263 species and 2 of 32 saddles came out over 4 kJ/mol lower. The largest fall in a barrier was 41 kJ/mol (13%). The reaction enthalpies moved by a mean of 0.1 kJ/mol (0.04%). That leaves out 1 whose repeat hadn't ended.", "products_less_reactants": {"enthalpy_at_298_K_kJ_per_mol": {"ωB97M-V": 296.7, "PBE0-D3(BJ)": 281.4, "r²SCAN-D4": 270.0, "ωB97M(2)": 291.6, "CCSD(T)": 290.7}, "agreement": "The 5 values agree on its sign. They span 27 kJ/mol, or 9% of ωB97M-V's.", "its_parts_kJ_per_mol": {"ωB97M-V electronic energy": 307.1, "spin–orbit shift": 0.0, "PBE0-D3(BJ) zero-point energy": -14.2, "heating to 298 K": 3.8}, "PBE0-D3(BJ)_entropy_at_298_K_J_per_mol_K": 134, "ωB97M-V_Gibbs_energy_at_1_bar_kJ_per_mol": {"298 K": 257, "500 K": 229, "700 K": 202}, "D3(BJ)_dispersion's_part_of_PBE0's_value_kJ_per_mol": 4.1}, "the_broken_bond_in_PBE0-D3(BJ)": {"ligand": "SiH3", "distances_Å": {"Al–Si": 2.456}, "bond_order": 0.97, "relaxed_force_constant_N_per_m": 131, "ligand's_intrinsic_charge_e": -0.15, "ligand's_Bader_charge_e": -0.65, "electronic_energy_to_part_the_unrelaxed_fragments_kJ_per_mol": 294, "their_relaxation_afterwards_kJ_per_mol": {"the rest": 0, "the ligand": -3}}, "ceilings_on_the_rate": {"method": "A rough ceiling, as no path was searched: the equilibrium constant, times the rate at which the two products would rejoin if every collision of hard spheres 5 Å across did so, and at most kT/h. A barrier to rejoining, a change of spin or the need to line up makes the real rate lower, perhaps by powers of ten. It's the forward rate alone, in the high-pressure limit, so a small molecule at a reactor's pressure can be far slower, and a surface far faster. The rates aren't checked against measurements, and an error of 10 kJ/mol changes one 8-fold at 300 °C. The methods share their entropies, whose error can be tenfold too, and isn't in the spread.", "200 °C": {"log10_of_the_rate_per_s": {"ωB97M-V": -15.7, "PBE0-D3(BJ)": -14.0, "r²SCAN-D4": -12.8, "ωB97M(2)": -15.1, "CCSD(T)": -15.0}, "spread_across_methods_in_powers_of_ten": 2.9, "in_ωB97M-V": {"set_by": "the products' parting", "ΔH_kJ_per_mol": 295, "log10_of_the_prefactor_of_exp(−ΔH/RT)_per_s": 16.9}}, "300 °C": {"log10_of_the_rate_per_s": {"ωB97M-V": -10.0, "PBE0-D3(BJ)": -8.6, "r²SCAN-D4": -7.6, "ωB97M(2)": -9.6, "CCSD(T)": -9.5}, "spread_across_methods_in_powers_of_ten": 2.4, "in_ωB97M-V": {"set_by": "the products' parting", "ΔH_kJ_per_mol": 294, "log10_of_the_prefactor_of_exp(−ΔH/RT)_per_s": 16.8}}, "400 °C": {"log10_of_the_rate_per_s": {"ωB97M-V": -6.0, "PBE0-D3(BJ)": -4.9, "r²SCAN-D4": -4.0, "ωB97M(2)": -5.6, "CCSD(T)": -5.6}, "spread_across_methods_in_powers_of_ten": 2.1, "in_ωB97M-V": {"set_by": "the products' parting", "ΔH_kJ_per_mol": 293, "log10_of_the_prefactor_of_exp(−ΔH/RT)_per_s": 16.7}}}, "species": [{"species": "AlH2(SiH3)", "name": "dihydrido(silyl)aluminium", "formula": "H5AlSi", "spin": "singlet", "starts_relaxed": {"by the learned potential": 24, "by DFT, until clearly higher": 3}, "in_PBE0-D3(BJ)": {"bonds_to_the_centre": [{"ligand": "H", "count": 2, "distances_Å": {"Al–H": 1.588}, "bond_order": 0.93, "relaxed_force_constant_N_per_m": 207, "ligand's_intrinsic_charge_e": -0.22}, {"ligand": "SiH3", "count": 1, "distances_Å": {"Al–Si": 2.456}, "bond_order": 0.97, "relaxed_force_constant_N_per_m": 131, "ligand's_intrinsic_charge_e": -0.15}], "angles_degrees": {"H–Al–H": [119], "H–Al–Si": [119, 122]}, "centre's_charge_e": {"intrinsic": 0.59, "Bader": 2.12}, "dipole_moment_D": 0.22, "highest_filled_level_eV": -7.61, "orbital_gap_eV": 5.49, "zero_point_energy_kJ_per_mol": 96.1, "entropy_at_298_K_J_per_mol_K": 297, "strongest_harmonic_infrared_bands_[cm⁻¹,km/mol]": [[583, 107], [763, 494], [1902, 167], [1913, 232], [2188, 143]], "atoms_Å": "Al 0.000 0.000 0.000; H -0.950 -1.254 0.216; H -0.626 1.349 -0.554; Si 2.390 -0.192 0.528; H 2.584 -0.546 1.964; H 3.017 -1.284 -0.272; H 3.161 1.054 0.266"}}, {"species": "AlH2", "name": "aluminium dihydride", "formula": "H2Al", "spin": "doublet", "⟨S²⟩_in_ωB97M-V": 0.751, "starts_relaxed": {"by the learned potential": 8, "by DFT, until clearly higher": 3}, "in_PBE0-D3(BJ)": {"bonds_to_the_centre": [{"ligand": "H", "count": 2, "distances_Å": {"Al–H": 1.601}, "bond_order": 0.94, "relaxed_force_constant_N_per_m": 193, "ligand's_intrinsic_charge_e": -0.22}], "angles_degrees": {"H–Al–H": [118]}, "centre's_charge_e": {"intrinsic": 0.43, "Bader": 1.45}, "centre's_intrinsic_spin_population": 0.88, "dipole_moment_D": 0.42, "highest_filled_level_eV": -5.61, "orbital_gap_eV": 3.4, "zero_point_energy_kJ_per_mol": 26.5, "entropy_at_298_K_J_per_mol_K": 214, "strongest_harmonic_infrared_bands_[cm⁻¹,km/mol]": [[760, 200], [1815, 93], [1857, 324]], "atoms_Å": "Al 0.000 0.000 0.000; H -0.313 0.909 1.281; H 1.532 -0.259 -0.386"}}, {"species": "SiH3", "name": "silyl radical", "formula": "H3Si", "smiles": "[SiH3]", "spin": "doublet", "⟨S²⟩_in_ωB97M-V": 0.751}], "run_times": ["search over shapes, conformers and spins, with the learned potential OrbMol-v2, 3 runs (3 to 7 atoms): 11 to 24 s each on 4 vCPUs (AMD EPYC).", "PBE0-D3(BJ) relaxations and vibrations, in the DFT code, 3 runs (3 to 7 atoms): 9 to 64 s each on 4 vCPUs (AMD EPYC).", "single points in four functionals, with PBE0's charges and bond orders, in the DFT code, 3 runs (3 to 7 atoms): 10 to 25 s each on 4 vCPUs (AMD EPYC).", "CCSD(T) in a triple-zeta basis, and MP2 in a quadruple-zeta one, in the DFT code (7 atoms): 12 s on 8 vCPUs (AMD EPYC).", "CCSD(T) in a triple-zeta basis, and MP2 in a quadruple-zeta one, in the DFT code, 2 runs (3 to 4 atoms): 4 to 10 s each on 4 vCPUs (AMD EPYC).", "PBE0-D3(BJ) single points of the two unrelaxed fragments, in the DFT code (3 atoms): 6 s on 4 vCPUs (AMD EPYC)."]}